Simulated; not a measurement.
{"formula": "RaThN2", "space_group": "P6_3/mmc", "property": "electric field gradients and quadrupole couplings", "method": {"name": "r²SCAN", "program": "dft", "known_error": "In our tests on 74 crystals, 83 quadrupole couplings of various elements lay typically 10% from the measured ones, and within 25% four times in five, though small ones can be far off."}, "notes": ["The gradients are for atoms at rest. Vzz is the tensor's principal value of largest size. A coupling is the size of eQVzz/h, for the isotope's tabulated quadrupole moment Q (Stone, IAEA, INDC(NDS)-0833, 2021).", "Spin–orbit coupling is left out, which can move the gradients at and beside Th. In our tests it moved some heavy elements' by next to nothing, and Bi's in Bi₂Se₃ by over half.", "We haven't compared a gradient at Ra and Th with measurement, so the known error doesn't cover it.", "The remaining notes are on the crystal's structure and ground state.", "Nearly all the compounds of Ra from which the hull is built are copies of like elements' compounds, so a missing competing phase is likelier than usual."], "structure": {"cell": {"a": 3.79, "c": 13.152}, "sites": [["Ra", "2c", "1/3", "2/3", 0.25], ["Th", "2a", 0, 0, 0], ["N", "4f", "1/3", "2/3", 0.5948]], "relaxed_in": "r²SCAN", "starting_structure": "a calculated one, made by putting other elements into a structure from the Materials Project or the Crystallography Open Database, with its cell estimated from like compounds, by learned potentials and a fit to DFT's volumes"}, "values": {"sites": {"Ra": {"Vzz_1e21_V_per_m2": -66.3, "asymmetry": 0.0}, "Th": {"Vzz_1e21_V_per_m2": 43.7, "asymmetry": 0.0, "isotope": "229Th", "quadrupole_coupling_size_MHz": 3288, "highest_NQR_line_MHz": 986}, "N": {"Vzz_1e21_V_per_m2": 1.35, "asymmetry": 0.0, "Vzz_axis": "along c", "isotope": "14N", "quadrupole_coupling_size_MHz": 0.67, "highest_NQR_line_MHz": 0.502}}}, "ground_state": {"method": "r²SCAN", "program": "dft", "energy_above_hull_meV_per_atom": 0, "magnetic_order": "none"}, "notes_on_the_results": {"notes": ["By Löwdin's projections, N's p orbital along the axis of Vzz holds 1.34 electrons, and the two across it 1.40 each on average. These counts move charge from anions to cations, so they compare only between sites with like neighbours, and to about 0.03 electron. In our tests an imbalance of under 0.2 electron followed the gradient poorly.", "The remaining notes are on the crystal's structure and ground state.", "At its size, the gap in r²SCAN is typically 20 to 40% too narrow, by our tests, and can be under half the real one."]}, "run_times": {"this_property": ["r²SCAN single point with electric field gradients (8 atoms, 300 k-points): 7 s on 4 vCPUs (Intel Xeon).", "r²SCAN single point (8 atoms, 300 k-points): 8 s on 4 vCPUs (Intel Xeon).", "Together these used 60 vCPU-seconds."]}}